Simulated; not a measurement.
{"formula": "CsCoF3", "space_group": "C2/m", "property": "electric field gradients and quadrupole couplings", "method": {"name": "r²SCAN+U (U = 2.3 eV on Co)", "program": "dft", "known_error": "In our tests on 74 crystals, none a known magnet or with a U, 83 quadrupole couplings lay typically 10% from the measured ones, but small ones can be far off, and in four salts with nearly degenerate d orbitals Fe's Mössbauer splittings were mostly 1.6 to 3 times too large."}, "notes": ["The gradients are for atoms at rest. Vzz is the tensor's principal value of largest size. A coupling is the size of eQVzz/h, for the isotope's tabulated quadrupole moment Q (Stone, IAEA, INDC(NDS)-0833, 2021). A site's number counts its element's sites in the structure's order.", "The gradients are those of the magnetic state, whose order, uneven filling of the orbitals or slight distortion can give a site a gradient or an asymmetry that the structure's symmetry forbids. Where it makes a site's atoms differ, the largest is given. An NQR line leaves out the hyperfine field of that order, which would split it.", "The remaining notes are on the crystal's structure and ground state.", "In our tests on five chlorides and bromides, the gap in r²SCAN with a U was up to 1.5 eV too narrow. We have tested no fluoride, whose gap may be several eV too narrow.", "r²SCAN+U can choose the wrong magnetic order, or give one to a crystal that really has none.", "With a U, an order of the d orbitals can distort a crystal far more than it really does."], "caution": "Some of these results are doubtful; see the notes after them.", "structure": {"cell": {"a": 10.745, "b": 6.199, "c": 8.303, "beta": 115.33}, "sites": [["Cs", "2a", 0, 0, 0], ["Cs", "4i", 0.2129, 0, 0.64], ["Co", "2d", 0, 0.5, 0.5], ["Co", "4i", 0.3774, 0, 0.1335], ["F", "2b", 0, 0.5, 0], ["F", "4e", 0.25, 0.25, 0], ["F", "4i", 0.2964, 0, 0.3203], ["F", "8j", 0.0114, 0.2841, 0.3215]], "relaxed_in": "r²SCAN+U (U = 2.3 eV on Co)", "starting_structure": "a measured one from the Crystallography Open Database"}, "values": {"sites": {"Cs1": {"Vzz_1e21_V_per_m2": 1.31, "asymmetry": 0.04, "isotope": "133Cs", "quadrupole_coupling_size_MHz": 0.108, "highest_NQR_line_MHz": 0.023}, "Cs2": {"Vzz_1e21_V_per_m2": 2.91, "asymmetry": 0.16, "isotope": "133Cs", "quadrupole_coupling_size_MHz": 0.241, "highest_NQR_line_MHz": 0.052}, "Co1": {"Vzz_1e21_V_per_m2": 9.14, "asymmetry": 0.89, "Vzz_axis": "at 53° to its shortest bond (to F)", "isotope": "59Co", "quadrupole_coupling_size_MHz": 92.8, "highest_NQR_line_MHz": 18.2}, "Co2": {"Vzz_1e21_V_per_m2": 8.8, "asymmetry": 0.1, "Vzz_axis": "at 60° to its shortest bond (to F)", "isotope": "59Co", "quadrupole_coupling_size_MHz": 89.4, "highest_NQR_line_MHz": 19.1}, "F1": {"Vzz_1e21_V_per_m2": 10.2, "asymmetry": 0.16}, "F2": {"Vzz_1e21_V_per_m2": 10.2, "asymmetry": 0.15}, "F3": {"Vzz_1e21_V_per_m2": -5.71, "asymmetry": 0.16}, "F4": {"Vzz_1e21_V_per_m2": -4.98, "asymmetry": 0.31}}}, "ground_state": {"method": "r²SCAN+U", "program": "dft", "energy_above_hull_meV_per_atom": 0, "magnetic_order": "antiferromagnetic"}, "notes_on_the_results": {"notes": ["By Löwdin's projections, Co1's d orbitals hold 7.20 electrons, and dxy + dx²−y² − (dxz + dyz)/2 − dz² is +0.32, with z along the axis of Vzz; Co2's d orbitals hold 7.19 electrons, and dxy + dx²−y² − (dxz + dyz)/2 − dz² is +0.32, with z along the axis of Vzz. These counts move charge from anions to cations, so they compare only between sites with like neighbours, and to about 0.03 electron. A positive imbalance makes Vzz more positive, but uneven p orbitals, which aren't counted, often outweigh it.", "Where the asymmetry is near 1, Vzz's sign and axis say little.", "The remaining notes are on the crystal's structure and ground state.", "The crystal's structure is within 0.1 Å of space group R-3m.", "The crystal's relaxation began in space group R-3m with 15 atoms in the primitive cell, and didn't keep that symmetry.", "The electrons with a U may settle in several states, and this is the lowest that a search found in this cell."]}, "run_times": {"this_property": ["r²SCAN+U single point with electric field gradients (30 atoms, 72 k-points, spin-polarised): 33 s on 16 vCPUs (AMD EPYC).", "r²SCAN+U single point (30 atoms, 72 k-points, spin-polarised): 43 s on 16 vCPUs (AMD EPYC).", "Together these used 20 vCPU-minutes."]}}